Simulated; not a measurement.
{"formula": "Ge", "space_group": "Fd-3m", "property": "relaxed structure and ground state", "method": {"name": "BEEF-vdW", "program": "VASP 6.6.1", "in_general": "The crystal is relaxed with density functional theory in VASP, a plane-wave PAW code, using BEEF-vdW, a nonlocal van der Waals functional that was trained on molecules, solids and surfaces, with spin. DFT starts from a learned potential's guess (PET-MAD or PET-OMat) where that lies near the starting structure, and from the starting structure too where the guess goes far. A few collinear magnetic orders are tried wherever a moment survives, and the relaxation keeps the starting symmetry unless such an order lowers it. All this is at 0 K, for perfectly ordered crystals, without zero-point energy, spin–orbit coupling or a Hubbard U. VASP gives the energies, forces and stresses, and our own optimiser moves the atoms and the cell, with the stress corrected for the finite cutoff."}, "structure": {"origin_choice": 2, "cell": {"a": 5.803}, "sites": [["Ge", "8a", 0.125, 0.125, 0.125]], "relaxed_in": "BEEF-vdW", "starting_structure": "a measured one from the Crystallography Open Database", "before_relaxation": {"space_group": "Fd-3m", "origin_choice": 2, "cell": {"a": 5.658}, "sites": [["Ge", "8a", 0.125, 0.125, 0.125]]}}, "values": {"volume_Å3_per_atom": 24.42, "density_g_per_cm3": 4.94, "formation_energy_eV_per_atom": 0.0, "band_gap_eV": 0.0, "magnetic_order": "none"}, "measured": ["Measured at 298 K: a = 5.658 Å (Hom et al., Journal of Applied Crystallography, 1975; COD 9011999). The relaxed volume is 7.9% larger."], "notes_on_the_results": {"notes": ["Relaxed Ge: space group Fd-3m, 2 atoms in the primitive cell, 24.42 Å³ per atom, 4.94 g/cm³", "Neighbours: Ge has 4 Ge at 2.51 Å [tetrahedron].", "Formation energy: 0.000 eV per atom, from Ge (space group Fd-3m).", "Magnetism: no moments survive from a start with parallel spins.", "Band gap (BEEF-vdW): none, or under 0.05 eV, as the valence and conduction bands touch or nearly do. The density of states at the Fermi level, averaged over about 0.1 eV, is under 0.02 per eV per atom."]}, "run_times": {"this_calculation": ["VASP, BEEF-vdW single point (2 atoms, 5×5×5 k-mesh, spin-polarised, light settings): 17 s on 16 vCPUs (Intel Xeon).", "The learned potential PET-OMat, finite-difference Hessian to precondition DFT's relaxation, 2 runs (2 atoms): 5 to 6 s each on 4 vCPUs (Intel Xeon).", "VASP, BEEF-vdW relaxation, 2 runs (2 atoms, 3 steps): 37 s (1,024 k-points) and 64 s (13×13×13 k-mesh) on 16 vCPUs (Intel Xeon).", "VASP, BEEF-vdW single point with band energies (2 atoms, 1,024 k-points, bands at 368 k-points): 46 s on 16 vCPUs (AMD EPYC).", "Together these used 44 vCPU-minutes."]}}